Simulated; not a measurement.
{"series": "Mo on Sn in SnO₂", "what_changes": "the dopant's concentration, and with it the shape of its ordered array", "about": "These values are gathered from the members' own records, and the series may have further members that aren't given here. A pair of members is compared in the methods that have both. The methods disagree on it if two put it in opposite orders, each by more than any stated margin, and it's otherwise too close to tell if one is within that margin. Signs are counted likewise. A percentage is null where the mean size is within the margin. Agreement between methods doesn't show that they're right.", "quantities": [{"quantity": "free electrons for each dopant, with holes negative", "methods_and_checks": ["Plane-wave PAW calculations in VASP 6.6.1 (our patched build) of ordered supercells with the undoped lattice, on r²SCAN's structures (with rVV10 in a layered host), with no spin–orbit coupling. Our own script unfolds their bands onto the host's."], "members": [{"member": "2.08% of the Sn sites (5.7×10²⁰ cm⁻³)", "note": "In r²SCAN, TASK and LAK it has a moment. In r²SCAN its own states pin the Fermi level, so its carriers are a rough estimate, which is very sensitive to its bonds and the k-mesh. In TASK and LAK other states lie between the host's edges, so the cell's own gap is narrower.", "r²SCAN": 0.18, "TASK": 0.0, "LAK": 0.0}, {"member": "3.12% of the Sn sites (8.6×10²⁰ cm⁻³)", "note": "In r²SCAN, TASK and LAK it has a moment. In r²SCAN its own states pin the Fermi level, so its carriers are a rough estimate, which is very sensitive to its bonds and the k-mesh. In TASK and LAK other states lie between the host's edges, so the cell's own gap is narrower.", "r²SCAN": 0.1, "TASK": 0.0, "LAK": 0.0}, {"member": "4.17% of the Sn sites (1.1×10²¹ cm⁻³)", "note": "In HSE06, r²SCAN, TASK and LAK it has a moment. In r²SCAN its own states pin the Fermi level, so its carriers are a rough estimate, which is very sensitive to its bonds and the k-mesh. In HSE06, TASK and LAK other states lie between the host's edges, so the cell's own gap is narrower.", "HSE06": 0.0, "r²SCAN": 0.07, "TASK": 0.0, "LAK": 0.0}, {"member": "6.25% of the Sn sites (1.7×10²¹ cm⁻³)", "note": "In HSE06, r²SCAN, TASK and LAK it has a moment. In r²SCAN its own states pin the Fermi level, so its carriers are a rough estimate, which is very sensitive to its bonds and the k-mesh. In HSE06, TASK and LAK other states lie between the host's edges, so the cell's own gap is narrower.", "HSE06": 0.0, "r²SCAN": 0.03, "TASK": 0.0, "LAK": 0.0}], "agreement": {"margin": 0.15, "all methods": {"on_each_member's_sign": {"agree": 0, "disagree": 0, "too_close_to_tell": 4}, "on_each_pair's_order": {"agree": 0, "disagree": 0, "too_close_to_tell": 6}}, "TASK against r²SCAN": {"on_each_member's_sign": {"agree": 0, "disagree": 0, "too_close_to_tell": 4}, "on_each_pair's_order": {"agree": 0, "disagree": 0, "too_close_to_tell": 6}, "mean_difference": -0.095, "mean_absolute_difference_as_percent_of_the_mean_size": null, "mean_absolute_difference_in_changes_between_members_as_percent_of_their_mean_size": null}, "LAK against r²SCAN": {"on_each_member's_sign": {"agree": 0, "disagree": 0, "too_close_to_tell": 4}, "on_each_pair's_order": {"agree": 0, "disagree": 0, "too_close_to_tell": 6}, "mean_difference": -0.095, "mean_absolute_difference_as_percent_of_the_mean_size": null, "mean_absolute_difference_in_changes_between_members_as_percent_of_their_mean_size": null}, "HSE06 against r²SCAN": {"on_each_member's_sign": {"agree": 0, "disagree": 0, "too_close_to_tell": 2}, "on_each_pair's_order": {"agree": 0, "disagree": 0, "too_close_to_tell": 1}, "mean_difference": -0.05, "mean_absolute_difference_as_percent_of_the_mean_size": null, "mean_absolute_difference_in_changes_between_members_as_percent_of_their_mean_size": null}}}, {"quantity": "the gap between the cell's own filled and empty bands, at the undoped lattice, in eV", "methods_and_checks": ["Plane-wave PAW calculations in VASP 6.6.1 (our patched build) of ordered supercells with the undoped lattice, on r²SCAN's structures (with rVV10 in a layered host), with no spin–orbit coupling. Our own script unfolds their bands onto the host's. It's over the k-points that were run, and counts the dopant's own bands. It's negative where they overlap, and isn't given where the carriers are clearly free or a band is partly filled."], "members": [{"member": "2.08% of the Sn sites (5.7×10²⁰ cm⁻³)", "note": "In r²SCAN, TASK and LAK it has a moment. In r²SCAN its own states pin the Fermi level, so its carriers are a rough estimate, which is very sensitive to its bonds and the k-mesh. In TASK and LAK other states lie between the host's edges, so the cell's own gap is narrower.", "TASK": 0.18, "LAK": 0.107}, {"member": "3.12% of the Sn sites (8.6×10²⁰ cm⁻³)", "note": "In r²SCAN, TASK and LAK it has a moment. In r²SCAN its own states pin the Fermi level, so its carriers are a rough estimate, which is very sensitive to its bonds and the k-mesh. In TASK and LAK other states lie between the host's edges, so the cell's own gap is narrower.", "TASK": 0.213, "LAK": 0.138}, {"member": "4.17% of the Sn sites (1.1×10²¹ cm⁻³)", "note": "In HSE06, r²SCAN, TASK and LAK it has a moment. In r²SCAN its own states pin the Fermi level, so its carriers are a rough estimate, which is very sensitive to its bonds and the k-mesh. In HSE06, TASK and LAK other states lie between the host's edges, so the cell's own gap is narrower.", "HSE06": 0.755, "TASK": 0.227, "LAK": 0.144}, {"member": "6.25% of the Sn sites (1.7×10²¹ cm⁻³)", "note": "In HSE06, r²SCAN, TASK and LAK it has a moment. In r²SCAN its own states pin the Fermi level, so its carriers are a rough estimate, which is very sensitive to its bonds and the k-mesh. In HSE06, TASK and LAK other states lie between the host's edges, so the cell's own gap is narrower.", "HSE06": 0.85, "TASK": 0.337, "LAK": 0.24}], "agreement": {"margin": 0.01, "all methods": {"on_each_member's_sign": {"agree": 4, "disagree": 0}, "on_each_pair's_order": {"agree": 5, "disagree": 0, "too_close_to_tell": 1}}, "LAK against TASK": {"on_each_member's_sign": {"agree": 4, "disagree": 0}, "on_each_pair's_order": {"agree": 5, "disagree": 0, "too_close_to_tell": 1}, "mean_difference": -0.082, "mean_absolute_difference_as_percent_of_the_mean_size": 34.3, "mean_absolute_difference_in_changes_between_members_as_percent_of_their_mean_size": 16.5}, "HSE06 against TASK": {"on_each_member's_sign": {"agree": 2, "disagree": 0}, "on_each_pair's_order": {"agree": 1, "disagree": 0}, "mean_difference": 0.52, "mean_absolute_difference_as_percent_of_the_mean_size": 184.6, "mean_absolute_difference_in_changes_between_members_as_percent_of_their_mean_size": 13.6}}}, {"quantity": "the change in the gap between the host's band edges, at the undoped lattice, in eV", "methods_and_checks": ["Plane-wave PAW calculations in VASP 6.6.1 (our patched build) of ordered supercells with the undoped lattice, on r²SCAN's structures (with rVV10 in a layered host), with no spin–orbit coupling. Our own script unfolds their bands onto the host's. None of these functionals has the carriers' dynamical screening, which narrows a real doped crystal's gap, and only the hybrid has part of their exchange. The gap's narrowing by carriers missed our check: for Si in β-Ga₂O₃ and Zn in GaAs, HSE06 gave only about 12% of that inferred from measurements, and the meta-GGAs about 5%. For 11 isovalent dopants in tetrahedral hosts and In₂O₃, HSE06's change of gap, with the lattice free, always had the measured sign, and a median error of 0.02 eV, or 18% (15 to 34% in the meta-GGAs). It missed our check on the differences between one host's dopants. The array's shape matters. For 147 dopants in two shapes of cell, scaled to one concentration, r²SCAN's change of gap differed by a median of 0.012 eV (28% of it), and for one in ten by over 0.04 eV, or more than its own size. The edges are the host's own, at Γ and at Γ, and each is the mean of any states that the dopant splits, at one k-point of the cell. Its own states, a split-off one or another valley may lie further into the gap."], "members": [{"member": "2.08% of the Sn sites (5.7×10²⁰ cm⁻³)", "note": "In r²SCAN, TASK and LAK it has a moment. In r²SCAN its own states pin the Fermi level, so its carriers are a rough estimate, which is very sensitive to its bonds and the k-mesh. In TASK and LAK other states lie between the host's edges, so the cell's own gap is narrower.", "r²SCAN": 0.073, "TASK": 0.07, "LAK": 0.068}, {"member": "3.12% of the Sn sites (8.6×10²⁰ cm⁻³)", "note": "In r²SCAN, TASK and LAK it has a moment. In r²SCAN its own states pin the Fermi level, so its carriers are a rough estimate, which is very sensitive to its bonds and the k-mesh. In TASK and LAK other states lie between the host's edges, so the cell's own gap is narrower.", "r²SCAN": 0.111, "TASK": 0.104, "LAK": 0.103}, {"member": "4.17% of the Sn sites (1.1×10²¹ cm⁻³)", "note": "In HSE06, r²SCAN, TASK and LAK it has a moment. In r²SCAN its own states pin the Fermi level, so its carriers are a rough estimate, which is very sensitive to its bonds and the k-mesh. In HSE06, TASK and LAK other states lie between the host's edges, so the cell's own gap is narrower.", "HSE06": 0.138, "r²SCAN": 0.149, "TASK": 0.14, "LAK": 0.138}, {"member": "6.25% of the Sn sites (1.7×10²¹ cm⁻³)", "note": "In HSE06, r²SCAN, TASK and LAK it has a moment. In r²SCAN its own states pin the Fermi level, so its carriers are a rough estimate, which is very sensitive to its bonds and the k-mesh. In HSE06, TASK and LAK other states lie between the host's edges, so the cell's own gap is narrower.", "HSE06": 0.214, "r²SCAN": 0.226, "TASK": 0.217, "LAK": 0.214}], "agreement": {"margin": 0.01, "all methods": {"on_each_member's_sign": {"agree": 4, "disagree": 0}, "on_each_pair's_order": {"agree": 6, "disagree": 0}}, "TASK against r²SCAN": {"on_each_member's_sign": {"agree": 4, "disagree": 0}, "on_each_pair's_order": {"agree": 6, "disagree": 0}, "mean_difference": -0.007, "mean_absolute_difference_as_percent_of_the_mean_size": 5.0, "mean_absolute_difference_in_changes_between_members_as_percent_of_their_mean_size": 4.0}, "LAK against r²SCAN": {"on_each_member's_sign": {"agree": 4, "disagree": 0}, "on_each_pair's_order": {"agree": 6, "disagree": 0}, "mean_difference": -0.009, "mean_absolute_difference_as_percent_of_the_mean_size": 6.4, "mean_absolute_difference_in_changes_between_members_as_percent_of_their_mean_size": 4.8}, "HSE06 against r²SCAN": {"on_each_member's_sign": {"agree": 2, "disagree": 0}, "on_each_pair's_order": {"agree": 1, "disagree": 0}, "mean_difference": -0.0115, "mean_absolute_difference_as_percent_of_the_mean_size": 6.1, "mean_absolute_difference_in_changes_between_members_as_percent_of_their_mean_size": 1.3}}}, {"quantity": "the change in the gap once the lattice is free, in eV", "methods_and_checks": ["Plane-wave PAW calculations in VASP 6.6.1 (our patched build) of ordered supercells with the undoped lattice, on r²SCAN's structures (with rVV10 in a layered host), with no spin–orbit coupling. Our own script unfolds their bands onto the host's. None of these functionals has the carriers' dynamical screening, which narrows a real doped crystal's gap, and only the hybrid has part of their exchange. The gap's narrowing by carriers missed our check: for Si in β-Ga₂O₃ and Zn in GaAs, HSE06 gave only about 12% of that inferred from measurements, and the meta-GGAs about 5%. For 11 isovalent dopants in tetrahedral hosts and In₂O₃, HSE06's change of gap, with the lattice free, always had the measured sign, and a median error of 0.02 eV, or 18% (15 to 34% in the meta-GGAs). It missed our check on the differences between one host's dopants. The array's shape matters. For 147 dopants in two shapes of cell, scaled to one concentration, r²SCAN's change of gap differed by a median of 0.012 eV (28% of it), and for one in ten by over 0.04 eV, or more than its own size. The edges are the host's own, at Γ and at Γ, and each is the mean of any states that the dopant splits, at one k-point of the cell. Its own states, a split-off one or another valley may lie further into the gap. To that is added the undoped host's change of gap, in r²SCAN, under the strain that would free the doped cell."], "members": [{"member": "2.08% of the Sn sites (5.7×10²⁰ cm⁻³)", "note": "In r²SCAN, TASK and LAK it has a moment. In r²SCAN its own states pin the Fermi level, so its carriers are a rough estimate, which is very sensitive to its bonds and the k-mesh. In TASK and LAK other states lie between the host's edges, so the cell's own gap is narrower.", "r²SCAN": 0.079, "TASK": 0.075, "LAK": 0.073}, {"member": "3.12% of the Sn sites (8.6×10²⁰ cm⁻³)", "note": "In r²SCAN, TASK and LAK it has a moment. In r²SCAN its own states pin the Fermi level, so its carriers are a rough estimate, which is very sensitive to its bonds and the k-mesh. In TASK and LAK other states lie between the host's edges, so the cell's own gap is narrower.", "r²SCAN": 0.119, "TASK": 0.112, "LAK": 0.111}, {"member": "4.17% of the Sn sites (1.1×10²¹ cm⁻³)", "note": "In HSE06, r²SCAN, TASK and LAK it has a moment. In r²SCAN its own states pin the Fermi level, so its carriers are a rough estimate, which is very sensitive to its bonds and the k-mesh. In HSE06, TASK and LAK other states lie between the host's edges, so the cell's own gap is narrower.", "HSE06": 0.149, "r²SCAN": 0.16, "TASK": 0.151, "LAK": 0.149}, {"member": "6.25% of the Sn sites (1.7×10²¹ cm⁻³)", "note": "In HSE06, r²SCAN, TASK and LAK it has a moment. In r²SCAN its own states pin the Fermi level, so its carriers are a rough estimate, which is very sensitive to its bonds and the k-mesh. In HSE06, TASK and LAK other states lie between the host's edges, so the cell's own gap is narrower.", "HSE06": 0.236, "r²SCAN": 0.249, "TASK": 0.24, "LAK": 0.236}], "agreement": {"margin": 0.01, "all methods": {"on_each_member's_sign": {"agree": 4, "disagree": 0}, "on_each_pair's_order": {"agree": 6, "disagree": 0}}, "TASK against r²SCAN": {"on_each_member's_sign": {"agree": 4, "disagree": 0}, "on_each_pair's_order": {"agree": 6, "disagree": 0}, "mean_difference": -0.00725, "mean_absolute_difference_as_percent_of_the_mean_size": 4.8, "mean_absolute_difference_in_changes_between_members_as_percent_of_their_mean_size": 3.1}, "LAK against r²SCAN": {"on_each_member's_sign": {"agree": 4, "disagree": 0}, "on_each_pair's_order": {"agree": 6, "disagree": 0}, "mean_difference": -0.0095, "mean_absolute_difference_as_percent_of_the_mean_size": 6.3, "mean_absolute_difference_in_changes_between_members_as_percent_of_their_mean_size": 4.4}, "HSE06 against r²SCAN": {"on_each_member's_sign": {"agree": 2, "disagree": 0}, "on_each_pair's_order": {"agree": 1, "disagree": 0}, "mean_difference": -0.012, "mean_absolute_difference_as_percent_of_the_mean_size": 5.9, "mean_absolute_difference_in_changes_between_members_as_percent_of_their_mean_size": 2.2}}}, {"quantity": "the Fermi level's depth into the conduction band, in eV", "methods_and_checks": ["Plane-wave PAW calculations in VASP 6.6.1 (our patched build) of ordered supercells with the undoped lattice, on r²SCAN's structures (with rVV10 in a layered host), with no spin–orbit coupling. Our own script unfolds their bands onto the host's. The rise of the absorption edge, or of the Fermi level over the valence edge, missed our check: for 10 donors in oxides and GaN, HSE06's was always above the measured one, by a median of 0.24 eV, or 82%, and the meta-GGAs' by 0.23 to 0.29 eV. It had the right order in 39 of the 41 pairs of one lab's samples that differ by over 0.05 eV. Between two shapes of cell, for 120 donors and acceptors in r²SCAN, the dopant's effect on the Fermi level differed by a median of 0.006 eV (2% of its depth), and for one in ten by over 0.04 eV (9%). Its effect on the mass differed by under 4% of the mass for nine in ten."], "members": [{"member": "2.08% of the Sn sites (5.7×10²⁰ cm⁻³)", "note": "In r²SCAN, TASK and LAK it has a moment. In r²SCAN its own states pin the Fermi level, so its carriers are a rough estimate, which is very sensitive to its bonds and the k-mesh. In TASK and LAK other states lie between the host's edges, so the cell's own gap is narrower.", "r²SCAN": 0.323}, {"member": "3.12% of the Sn sites (8.6×10²⁰ cm⁻³)", "note": "In r²SCAN, TASK and LAK it has a moment. In r²SCAN its own states pin the Fermi level, so its carriers are a rough estimate, which is very sensitive to its bonds and the k-mesh. In TASK and LAK other states lie between the host's edges, so the cell's own gap is narrower.", "r²SCAN": 0.285}, {"member": "4.17% of the Sn sites (1.1×10²¹ cm⁻³)", "note": "In HSE06, r²SCAN, TASK and LAK it has a moment. In r²SCAN its own states pin the Fermi level, so its carriers are a rough estimate, which is very sensitive to its bonds and the k-mesh. In HSE06, TASK and LAK other states lie between the host's edges, so the cell's own gap is narrower.", "r²SCAN": 0.268}, {"member": "6.25% of the Sn sites (1.7×10²¹ cm⁻³)", "note": "In HSE06, r²SCAN, TASK and LAK it has a moment. In r²SCAN its own states pin the Fermi level, so its carriers are a rough estimate, which is very sensitive to its bonds and the k-mesh. In HSE06, TASK and LAK other states lie between the host's edges, so the cell's own gap is narrower.", "r²SCAN": 0.198}]}, {"quantity": "the rise of the vertical absorption edge with electrons, at the undoped lattice, in eV", "methods_and_checks": ["Plane-wave PAW calculations in VASP 6.6.1 (our patched build) of ordered supercells with the undoped lattice, on r²SCAN's structures (with rVV10 in a layered host), with no spin–orbit coupling. Our own script unfolds their bands onto the host's. None of these functionals has the carriers' dynamical screening, which narrows a real doped crystal's gap, and only the hybrid has part of their exchange. The rise of the absorption edge, or of the Fermi level over the valence edge, missed our check: for 10 donors in oxides and GaN, HSE06's was always above the measured one, by a median of 0.24 eV, or 82%, and the meta-GGAs' by 0.23 to 0.29 eV. It had the right order in 39 of the 41 pairs of one lab's samples that differ by over 0.05 eV."], "members": [{"member": "2.08% of the Sn sites (5.7×10²⁰ cm⁻³)", "note": "In r²SCAN, TASK and LAK it has a moment. In r²SCAN its own states pin the Fermi level, so its carriers are a rough estimate, which is very sensitive to its bonds and the k-mesh. In TASK and LAK other states lie between the host's edges, so the cell's own gap is narrower.", "r²SCAN": 0.435}, {"member": "3.12% of the Sn sites (8.6×10²⁰ cm⁻³)", "note": "In r²SCAN, TASK and LAK it has a moment. In r²SCAN its own states pin the Fermi level, so its carriers are a rough estimate, which is very sensitive to its bonds and the k-mesh. In TASK and LAK other states lie between the host's edges, so the cell's own gap is narrower.", "r²SCAN": 0.43}, {"member": "4.17% of the Sn sites (1.1×10²¹ cm⁻³)", "note": "In HSE06, r²SCAN, TASK and LAK it has a moment. In r²SCAN its own states pin the Fermi level, so its carriers are a rough estimate, which is very sensitive to its bonds and the k-mesh. In HSE06, TASK and LAK other states lie between the host's edges, so the cell's own gap is narrower.", "r²SCAN": 0.45}, {"member": "6.25% of the Sn sites (1.7×10²¹ cm⁻³)", "note": "In HSE06, r²SCAN, TASK and LAK it has a moment. In r²SCAN its own states pin the Fermi level, so its carriers are a rough estimate, which is very sensitive to its bonds and the k-mesh. In HSE06, TASK and LAK other states lie between the host's edges, so the cell's own gap is narrower.", "r²SCAN": 0.446}]}, {"quantity": "the lattice's mean linear strain over the dopants' density, in Å³"}]}